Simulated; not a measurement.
{"fragment": "H", "formula": "H", "covered_by": "Si*, 22 in the cell, or 20.6 a nm²", "face": "Rh(211)", "about": "Part of a network of reactions for the thermal atomic layer deposition of Rh on itself. The slab was cut from the crystal at rev-vdW-DF2's lattice (a = 3.811 Å), and is 8.4 Å thick, with its lowest 50% of atoms held. It has (111) terraces three atoms wide, between (100) steps. In rev-vdW-DF2's tests of this slab with Cl, CO and an adatom, a finer k-mesh than the energies' moved an energy of adsorption by up to 0.02 eV (1.3%), a wider cell (where the site was the same) by 0.006 eV (0.4%), and more held layers by 0.03 eV (1.7%), where the percentages are of those energies' mean size. The clean slab has no moment in rev-vdW-DF2, but r²SCAN+rVV10 has a magnetic state that is 2 meV an atom lower, which isn't used.", "method": "Plane-wave PAW DFT in our DFT code. rev-vdW-DF2 made the structures and vibrations, from starts that learned potentials proposed, and r²SCAN+rVV10, optB88-vdW and RPBE are single points on those structures. optB88-vdW is close kin to rev-vdW-DF2, so their agreement shows little. RPBE has no dispersion, so it binds large fragments too weakly, to the slab and to each other. A star marks what is adsorbed. Energies are electronic, with no zero-point energy unless they say so. PET-MAD ran with D3 dispersion. The slab is Rh72, with its lowest 36 atoms held, in a cell of 1.07 nm² by 25 Å, with a dipole correction. Its k-mesh is 2×2 shifted for structures and 3×3 for energies, which are extrapolated from a Gaussian smearing of 0.2 eV. Each energy had a search for lower electronic states. rev-vdW-DF2's also tested for a magnet, and the other methods have spin only where it found one. In a bond or a structure the slab's atoms are marked (s) and the layer's (l), and z is from the slab's highest atom under the layer alone. Atoms count as bonded within 1.22 times the sum of their covalent radii plus 0.1 Å, and hollows of different stacking aren't told apart. Wavenumbers are with the slab held still, so by the reduced mass the stretch of a bond to one of its atoms is too low, by up to about half where that atom is much the lighter. The layer is held still too, so the stretch of a heavy atom's bond to one of its light atoms can be several times too low. The layer serves as the surface. Its atoms stay near their places in the lowest arrangement found in which all touch the slab, and none of the slab's moves by over about 1.8 Å. Each energy is taken against that layer alone. Whatever the equation names is added to the whole layer. Whether such a layer would form, or last at a process's temperature, isn't tested here.", "the_layer_alone_in_rev-vdW-DF2": {"copies_by_their_bonds": {"Si to 1 Rh": 6, "Si to 5 Rh": 5, "Si to 2 Rh": 5, "Si to 3 Rh": 3, "Si to 4 Rh": 2, "Si to 6 Rh": 1}, "contacts_of_bonding_length_between_copies": {"Si–Si": 38}, "copies_under_a_slab_atom": 1, "it_rebuilds_the_face": "It moves atoms of the slab by up to about 1.6 Å."}, "known_errors": ["Against 9 binding energies of H, O and small molecules on Ru, Rh and Ir, derived from measurements, the mean absolute error was 0.33 eV (29% of the mean size) in rev-vdW-DF2, 0.49 (43%) in r²SCAN+rVV10, 0.33 (29%) in optB88-vdW and 0.29 (25%) in RPBE. In rev-vdW-DF2, all of them were too strong. RPBE's error is mostly that of NH₃ and two alkanes, which it binds too weakly or not at all. In rev-vdW-DF2, 7 differences between them of over 0.2 eV (0.61 on average) were 25% off, and 100% had the right sign. So rev-vdW-DF2 missed our pass mark (0.2 eV and 25%, with differences under 50% off and 85% right in sign). Trends between faces are barely tested. No measured case had a halogen, a precursor or a large ligand, or was on Mo or a compound.", "That check is of clean faces. Among spectators only two values were checked, water's binding among O on Ru and CO's barrier to burning among O on Rh (with 0.44 of a layer, against the measured 0.5), and the mean absolute error was 0.18 eV (20% of the mean size) in rev-vdW-DF2, 0.33 (37%) in r²SCAN+rVV10, 0.18 (21%) in optB88-vdW and 0.27 (30%) in RPBE. These are too few for a pass.", "A lower arrangement may exist. A fragment that is no step's reactant has seldom had such a start.", "Of 161 random states and tops on covered faces, a search twice as long from another seed found one lower by over 0.1 eV for 29 (18%), by 1.12 eV at most, and only a higher one for 25. It found one for 1 of the 2 that had none.", "In 14 random cases with no spin in the narrower cells, VASP's r²SCAN+rVV10 gave the saddles' heights over their two ends within 0.008 eV of this program's on average (1.0% of their mean size), and 0.04 eV at worst."], "search": "The learned potential PET-MAD relaxed 32 starts. Another learned potential relaxed the lowest again, with more starts. DFT relaxed 4 of the proposed structures.", "reaction": "0.5 H2(g) → H*", "its_energy_eV": {"covered": {"rev-vdW-DF2": -0.3, "r²SCAN+rVV10": -0.4, "optB88-vdW": -0.31, "RPBE": -0.26, "range": "0.14 eV, 44% of their mean size (0.10 eV without RPBE)", "signs": "agree"}, "clean": {"rev-vdW-DF2": -0.56, "r²SCAN+rVV10": -0.68, "optB88-vdW": -0.52, "RPBE": -0.43}}, "rise_from_the_clean_face_eV": {"rev-vdW-DF2": 0.26, "r²SCAN+rVV10": 0.27, "optB88-vdW": 0.21, "RPBE": 0.17, "range": "0.10 eV, 44% of their mean size (0.06 eV without RPBE)", "signs": "agree"}, "in_rev-vdW-DF2": {"bonded": "H to 1 Si", "bonded_on_the_clean_face": "H to 2 Rh", "bonds_to_the_slab_Å": {"H1–Si(l)": [1.51]}, "bader_charge_e": -0.61, "work_function_eV": {"the_layer_alone": 4.7, "with_it": 4.69}, "wavenumbers_cm-1": "460 596 2022", "structure_Å": "H1 0.00 0.00 2.82; Si(l) -0.22 -0.60 1.46"}, "doubts": ["Some of these results are doubtful; see the notes after them."], "notes_on_the_results": {"doubts": ["H* moves distant atoms of the slab or the layer by up to 1.57 Å, so its energy may include a change of the face itself."]}, "run_times": ["a search for a fragment's layers with the learned potential PET-MAD (97 atoms): 4,339 s on 16 vCPUs (AMD EPYC).", "anneals by molecular dynamics, and relaxations with a learned potential, and not DFT (94 atoms): 29 s on one shared H100.", "relaxations with a learned potential, and not DFT, 2 runs (94 to 95 atoms): 2 to 12 s each on one shared H100.", "rev-vdW-DF2 relaxation of a slab in our DFT code, 9 runs (94 to 95 atoms): 85 to 236 s each on 16 vCPUs (AMD EPYC, Intel Xeon).", "rev-vdW-DF2 single point on a slab in our DFT code, with a search for lower electronic states, 5 runs (94 to 95 atoms): 41 to 526 s each on 16 vCPUs (AMD EPYC).", "a search for a fragment's poses with the learned potential PET-MAD (95 atoms): 178 s on 16 vCPUs (Intel Xeon).", "r²SCAN+rVV10 single point on a slab in our DFT code, with a search for lower electronic states, 3 runs (94 to 95 atoms): 241 to 396 s each on 16 vCPUs (AMD EPYC, Intel Xeon).", "optB88-vdW single point on a slab in our DFT code, with a search for lower electronic states, 3 runs (94 to 95 atoms): 71 to 175 s each on 16 vCPUs (AMD EPYC, Intel Xeon).", "RPBE single point on a slab in our DFT code, with a search for lower electronic states, 3 runs (94 to 95 atoms): 65 to 78 s each on 16 vCPUs (AMD EPYC).", "rev-vdW-DF2 force constants of an adsorbate by finite differences in our DFT code (95 atoms): 224 s on 16 vCPUs (Intel Xeon)."]}